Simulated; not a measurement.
{"material": "amorphous Hf₇₃Zr₁₈Si₉ oxide", "family": "amorphous high-κ oxides", "design": {"base": "Hf", "second": "Si", "second_percent": 9, "third": "Zr", "third_percent": 18, "fourth": null, "fourth_percent": 0, "nitrogen": 0}, "nominal_atomic_percent": {"Hf": 24.33, "O": 66.67, "Si": 3.0, "Zr": 6.0}, "method": "One cell of this glass, which learned potentials quenched from the melt and DFT then relaxed. One cell's values scatter about the glass's. Springs kept the hot anions from pairing. So fast a quench leaves more disorder than a real glass has, and the composition may really crystallise or unmix. VASP then calculated the cells in r²SCAN+rVV10 at one k-point, without spin. A cell counts as relaxed if no force is over 0.15 eV/Å. A learned potential proposes how the ions follow a strain or a field, and directions in which it slides are pinned. That can leave one cell's modulus a fifth too high. The moduli are Voigt's averages, an upper bound. Neighbours are counted within 1.32 times the cation's usual distance to its three nearest anions, and their means are over the cations. The mean bond length averages each kind of bond's median. The formation energy is from the elements' crystals and molecules, whose runs had their own cutoff and k-meshes, with no correction. The electrons' responses are plain r²SCAN's. The spectrum is of independent electrons on a finer mesh, with the empty bands raised by HSE06's shift. Tauc's line is fitted where α is 30,000 to 200,000 per cm, and no gap is given where it ends well below the cells' lowest transitions. The index is at 633 nm, from ε∞ in a finite field, with that spectrum's dispersion.", "check_against_measurements": {"summary": "Against measurements on dense films and bulk glasses of oxides and oxynitrides, this method's mean error, and its root-mean-square error in a change, were: density 1% low and 5% (45 cases); Young's modulus 18% low and 21% (29 cases); index 1% high and 3% (34 cases); dielectric constant κ 3% low and 37% (76 cases); Tauc gap 13% low and 23% (31 cases, and 1 with no value). Over amorphous materials of all sorts, they were 1% high and 2% for 50 bond lengths, and 1% high and 13% for 53 coordination numbers. No formation energy or thermal conductivity was compared.", "properties": {"density": {"bar": "met", "least_change_taken_as_resolved": "12%"}, "Young's modulus": {"bar": "missed, with an error in a change of 21% (23% among films), against a bar of 11% and 64% for predicting no change", "least_change_taken_as_resolved": "26%"}, "refractive index": {"bar": "missed, with an error in a change of 4.1% among films, against a bar of 3.5% and 19% for predicting no change", "least_change_taken_as_resolved": "7%"}, "dielectric constant κ": {"bar": "missed, with an error in a change of 37% (45% among films), against a bar of 15% and 90% for predicting no change", "least_change_taken_as_resolved": "57%"}, "Tauc gap": {"bar": "missed, with an error in a change of 23%, against a bar of 9% and 39% for predicting no change", "least_change_taken_as_resolved": "26%"}, "mean bond length": {"bar": "missed, with an error in a change of 2.7% among films, against a bar of 2% and 22% for predicting no change", "least_change_taken_as_resolved": "4%"}, "mean coordination number": {"bar": "missed, with an error in a change of 13% (15% among films), against a bar of 10% and 69% for predicting no change", "least_change_taken_as_resolved": "17%"}}}, "atoms_in_the_cell": {"Hf": 24, "O": 66, "Si": 3, "Zr": 6}, "density_g_per_cm3": 7.92, "youngs_modulus_gpa": 135.517, "mean_coordination": 6.121, "mean_bond_length_angstrom": 2.078, "formation_energy_ev_per_atom": -3.623, "static_dielectric_constant": 17.519, "refractive_index": 2.044, "tauc_gap_ev": 5.428, "bulk_modulus_gpa": 111.72, "shear_modulus_gpa": 52.209, "electronic_dielectric_constant": 4.057, "hse06_gap_between_levels_at_gamma_ev": 5.407, "failures": [], "structure_from_the_learned_potential": {"cubic_cell_side_angstrom": 10.79, "positions_angstrom": {"Hf": [[8.708, 2.119, 9.351], [6.771, 10.253, 8.614], [7.821, 0.891, 5.638], [4.947, 1.111, 3.867], [7.329, 5.164, 9.733], [1.321, 0.902, 8.401], [0.387, 5.791, 6.487], [10.125, 10.074, 2.324], [9.819, 8.625, 5.158], [10.599, 5.672, 9.732], [5.003, 2.424, 8.618], [3.481, 6.887, 5.172], [3.224, 0.905, 0.864], [9.546, 9.094, 9.692], [3.63, 6.369, 8.647], [3.223, 3.688, 2.896], [2.893, 4.017, 10.627], [1.556, 8.519, 7.977], [8.619, 7.066, 1.478], [5.551, 4.623, 5.5], [6.943, 7.25, 7.055], [1.741, 7.948, 0.345], [8.086, 5.933, 4.314], [3.82, 8.934, 2.512]], "O": [[3.154, 0.145, 3.002], [2.454, 10.268, 7.453], [0.019, 9.336, 0.594], [0.357, 7.715, 9.466], [0.742, 3.782, 6.355], [4.446, 2.108, 2.211], [9.955, 1.802, 0.042], [4.114, 2.193, 10.4], [1.642, 6.294, 4.796], [10.028, 6.219, 4.864], [5.94, 0.047, 5.406], [9.087, 4.189, 9.873], [4.423, 3.081, 4.498], [5.615, 10.221, 2.333], [9.791, 5.726, 7.87], [9.767, 8.142, 3.024], [2.96, 8.191, 9.429], [4.09, 5.512, 3.726], [3.825, 8.826, 4.59], [2.195, 2.612, 1.345], [1.272, 4.56, 2.477], [2.948, 9.623, 0.835], [4.075, 4.406, 9.049], [7.394, 5.256, 6.211], [5.983, 6.277, 8.631], [1.827, 0.832, 10.228], [4.153, 4.603, 1.292], [7.007, 5.543, 0.793], [4.824, 7.538, 1.627], [9.28, 5.556, 2.61], [5.216, 3.077, 6.773], [0.507, 0.99, 2.432], [3.462, 0.873, 5.401], [3.545, 5.004, 6.316], [8.988, 10.187, 5.971], [0.315, 7.964, 6.496], [8.125, 9.276, 1.171], [8.51, 0.054, 9.649], [8.719, 0.312, 3.396], [1.945, 2.707, 4.226], [0.122, 10.002, 8.51], [7.365, 1.072, 1.323], [7.167, 7.088, 2.898], [0.839, 1.266, 6.147], [8.758, 6.841, 10.214], [0.076, 6.624, 0.928], [0.398, 9.838, 4.123], [8.021, 7.726, 5.408], [10.329, 2.16, 8.074], [1.682, 6.104, 8.035], [6.053, 10.183, 10.499], [7.516, 1.186, 7.648], [8.054, 8.584, 8.354], [9.194, 2.439, 5.648], [2.819, 2.264, 7.939], [0.846, 4.04, 10.435], [6.916, 1.907, 3.877], [6.579, 4.693, 3.735], [2.615, 6.066, 10.477], [3.324, 7.83, 6.983], [6.803, 3.17, 9.402], [9.105, 2.805, 2.449], [2.081, 7.678, 2.383], [5.788, 8.898, 7.357], [5.447, 6.696, 5.732], [4.993, 0.442, 8.101]], "Si": [[8.04, 1.651, 2.706], [6.787, 10.315, 1.147], [10.555, 2.467, 6.455]], "Zr": [[1.593, 0.702, 4.219], [2.949, 3.003, 6.091], [0.075, 2.845, 1.388], [4.276, 9.973, 6.507], [5.563, 5.841, 2.22], [0.504, 6.272, 3.012]]}}, "structure_relaxed_by_dft": {"cubic_cell_side_angstrom": 10.778, "positions_angstrom": {"Hf": [[8.686, 2.118, 9.336], [6.761, 10.231, 8.604], [7.815, 0.884, 5.62], [4.936, 1.12, 3.876], [7.356, 5.173, 9.707], [1.314, 0.901, 8.399], [0.369, 5.789, 6.484], [10.102, 10.073, 2.316], [9.81, 8.609, 5.143], [10.617, 5.668, 9.711], [4.998, 2.428, 8.614], [3.477, 6.88, 5.158], [3.224, 0.9, 0.87], [9.537, 9.079, 9.671], [3.633, 6.352, 8.625], [3.21, 3.692, 2.894], [2.892, 3.998, 10.603], [1.557, 8.508, 7.965], [8.615, 7.065, 1.475], [5.54, 4.616, 5.492], [6.943, 7.245, 7.037], [1.749, 7.926, 0.346], [8.071, 5.92, 4.301], [3.817, 8.93, 2.517]], "O": [[3.156, 0.142, 2.998], [2.455, 10.262, 7.453], [0.005, 9.301, 0.602], [0.369, 7.711, 9.458], [0.742, 3.78, 6.358], [4.432, 2.105, 2.212], [9.922, 1.788, 0.047], [4.124, 2.177, 10.395], [1.642, 6.251, 4.802], [10.012, 6.222, 4.859], [5.935, 0.05, 5.4], [9.101, 4.182, 9.852], [4.407, 3.087, 4.491], [5.605, 10.212, 2.342], [9.742, 5.751, 7.859], [9.763, 8.138, 3.015], [2.959, 8.178, 9.422], [4.089, 5.506, 3.723], [3.821, 8.823, 4.591], [2.201, 2.616, 1.337], [1.264, 4.546, 2.481], [2.938, 9.603, 0.836], [4.072, 4.388, 9.024], [7.382, 5.239, 6.209], [5.976, 6.262, 8.611], [1.816, 0.848, 10.231], [4.142, 4.601, 1.287], [7.006, 5.551, 0.778], [4.821, 7.535, 1.618], [9.268, 5.555, 2.607], [5.188, 3.065, 6.755], [0.515, 0.986, 2.424], [3.456, 0.874, 5.402], [3.552, 5.016, 6.324], [8.985, 10.171, 5.968], [0.321, 7.952, 6.484], [8.113, 9.279, 1.191], [8.495, 0.045, 9.636], [8.7, 0.33, 3.402], [1.939, 2.704, 4.224], [0.128, 9.994, 8.501], [7.346, 1.08, 1.327], [7.162, 7.083, 2.895], [0.85, 1.268, 6.145], [8.766, 6.845, 10.198], [0.082, 6.592, 0.922], [0.386, 9.837, 4.118], [8.011, 7.714, 5.391], [10.317, 2.154, 8.069], [1.657, 6.084, 8.04], [6.045, 10.158, 10.491], [7.514, 1.18, 7.634], [8.05, 8.564, 8.334], [9.186, 2.44, 5.635], [2.82, 2.267, 7.951], [0.847, 4.018, 10.416], [6.899, 1.929, 3.882], [6.564, 4.687, 3.718], [2.599, 6.044, 10.457], [3.313, 7.805, 6.978], [6.803, 3.182, 9.383], [9.096, 2.817, 2.445], [2.086, 7.66, 2.397], [5.78, 8.883, 7.345], [5.445, 6.691, 5.714], [4.995, 0.442, 8.091]], "Si": [[8.019, 1.672, 2.707], [6.773, 10.306, 1.155], [10.545, 2.465, 6.452]], "Zr": [[1.594, 0.701, 4.218], [2.947, 3.002, 6.098], [0.079, 2.837, 1.378], [4.271, 9.962, 6.508], [5.56, 5.831, 2.206], [0.508, 6.262, 3.018]]}}, "run_times": ["melt and quench on the learned potential PET-MAD-S 1.6 (with VASP's single points, to correct its pressure), 6 runs (99 to 102 atoms): 3,534 to 7,330 s each on 4 vCPUs (AMD EPYC, Intel Xeon).", "r²SCAN+rVV10 relaxation in VASP, 6 runs (99 to 102 atoms): 289 to 482 s each on 16 vCPUs (AMD EPYC).", "r²SCAN response to a field in VASP, 4 runs (99 to 102 atoms): 1,174 to 1,686 s each on 16 vCPUs (AMD EPYC, Intel Xeon).", "r²SCAN+rVV10 force constants in VASP, 4 runs (99 to 102 atoms): 431 to 867 s each on 16 vCPUs (AMD EPYC, Intel Xeon).", "r²SCAN+rVV10 elastic constants in VASP, 6 runs (99 to 102 atoms): 836 to 1,173 s each on 16 vCPUs (AMD EPYC, Intel Xeon).", "HSE06 levels in VASP, 4 runs (99 to 102 atoms): 216 to 299 s each on 16 vCPUs (AMD EPYC, Intel Xeon).", "r²SCAN optical spectrum in VASP, 4 runs (99 to 102 atoms): 720 to 858 s each on 16 vCPUs (AMD EPYC)."]}